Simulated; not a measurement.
{"reaction": "TiCp(NMe2)3 + NH3 → TiCp(NH2)(NMe2)2 + HNMe2", "what": "Exchange of NMe2 in (cyclopentadienyl)tris(dimethylamido)titanium with NH3, in the gas", "ligands": {"Cp": "cyclopentadienyl", "NMe2": "dimethylamido", "NH2": "amido"}, "about": "Each species is calculated as one uncharged molecule in vacuum, in its lowest form found, whatever its form in a real solid, liquid or vapour. Molecules are chosen to fill series, and some have never been made.", "series": ["Exchange of NMe2 in MCp(NMe2)3 with NH3, in the gas", "Exchange of NMe2 in TiCp(NMe2)3 with a co-reactant, in the gas"], "method": {"program": "The DFT code, in Gaussian basis sets, with all electrons and scalar relativity (X2C).", "structures": "Shapes, conformers and spins were searched with the learned potential OrbMol-v2. The lowest few of each spin were then relaxed in PBE0-D3(BJ), which also gave the harmonic vibrations. That used x2c-TZVPPall on C and H, and the energies' basis on other atoms.", "energies": "Single points on those structures, each with a search for lower electronic states, in x2c-TZVPPall (quadruple zeta from K on) with added diffuse functions, and with no counterpoise correction. Open shells are unrestricted, and so is a singlet where that lowers it. Each species has the spin that is lowest in ωB97M-V, which is the main method. ωB97M(2) is a double hybrid.", "CCSD(T)": "On restricted Hartree–Fock orbitals, in x2c-TZVPPall, plus MP2's change on going to x2c-QZVPPall with added diffuse functions. Hf to Hg instead have cc-pwCVTZ-PP and cc-pwCVQZ-PP, with core potentials. The valence is correlated, with any shells just under it, and the rest is frozen. It isn't extrapolated to a complete basis.", "thermal_terms": "An ideal gas at 1 bar, of rigid rotors with PBE0-D3(BJ)'s unscaled harmonic vibrations. The entropy of modes under about 100 cm⁻¹ is damped by Grimme's formula. Only one conformer counts, so entropies and free energies of floppy molecules are rough. All the methods share these terms, and the spin–orbit shift.", "charges_and_bond_orders": "Intrinsic charges and spin populations come from the DFT code's own form of intrinsic atomic orbitals, and bond orders are Wiberg–Mayer indices in similar orbitals.", "spin_orbit_coupling": "Only degenerate radicals' first-order lowering is counted, from their PBE0 orbitals, or for a free atom from the DFT code's built-in PBE atom."}, "check_against_measurements": "This reaction counts as unchecked, as the check had too few cases like it. On 30 measured exchange enthalpies (nearly all the mean, per ligand, of replacing all of a centre's halides, methyls or hydrides with HF or water), ωB97M-V is off by a mean of 5 kJ/mol (11%), and passes the marks that were set beforehand.", "check_of_the_search": "Of 139 random reactions that were searched again, with 2.5 times the effort and other random starts, 0 of 263 species and 2 of 32 saddles came out over 4 kJ/mol lower. The largest fall in a barrier was 41 kJ/mol (13%). The reaction enthalpies moved by a mean of 0.1 kJ/mol (0.04%). That leaves out 1 whose repeat hadn't ended.", "products_less_reactants": {"enthalpy_at_298_K_kJ_per_mol": {"ωB97M-V": -1.0, "PBE0-D3(BJ)": 2.1, "r²SCAN-D4": 2.8, "ωB97M(2)": 5.4, "CCSD(T)": 6.9}, "agreement": "The 5 values leave its sign open, as at least one is within 4 kJ/mol of zero. They span 8 kJ/mol.", "its_parts_kJ_per_mol": {"ωB97M-V electronic energy": -1.6, "spin–orbit shift": 0.0, "PBE0-D3(BJ) zero-point energy": 4.0, "heating to 298 K": -3.5}, "PBE0-D3(BJ)_entropy_at_298_K_J_per_mol_K": 23, "ωB97M-V_Gibbs_energy_at_1_bar_kJ_per_mol": {"298 K": -8, "500 K": -14, "700 K": -21}, "D3(BJ)_dispersion's_part_of_PBE0's_value_kJ_per_mol": 13.1}, "barrier": {"path": "One step, in the reactant's spin, in which one molecule of the co-reactant binds to the centre, and passes a hydrogen to the leaving ligand's donor atom. No other mechanism was searched, and one may be faster. Any complex of the two reactants isn't calculated here. Where a Lewis acid meets a base such as NH3 or H2O, the barrier from their complex can be higher by 100 kJ/mol or more.", "search": "It's the lowest found in 40 tries with the learned potential OrbMol-v2, refined in PBE0-D3(BJ). Only the potential's own saddle, which lies close by, was followed downhill to both sides.", "check_against_measurements": "This kind of step is unchecked, as the check had no such case. A check on 9 measured activation energies (of β-hydride elimination from alkyls of B, Al and Ga, and of the decay of SiH4, Si2H6 and GeH4) missed its marks, as only 5 gave a saddle in PBE0. With ωB97M-V added for such saddles, 9 of the same cases give one, and ωB97M-V is off by a mean of 10 kJ/mol (6.3%), and most on Si2H6, whose saddle lies under its products. Its changes between like molecules are 83% off, and too few are clear for a verdict.", "from_the_separate_reactants_to_the_saddle_without_tunnelling": {"enthalpy_at_298_K_kJ_per_mol": {"ωB97M-V": 71.0, "PBE0-D3(BJ)": 64.1, "r²SCAN-D4": 59.9, "ωB97M(2)": 69.3, "CCSD(T)": 68.9}, "agreement": "The 5 values agree on its sign. They span 11 kJ/mol, or 16% of ωB97M-V's.", "its_parts_kJ_per_mol": {"ωB97M-V electronic energy": 78.0, "spin–orbit shift": 0.0, "PBE0-D3(BJ) zero-point energy": -0.2, "heating to 298 K": -6.8}, "PBE0-D3(BJ)_entropy_at_298_K_J_per_mol_K": -181, "ωB97M-V_Gibbs_energy_at_1_bar_kJ_per_mol": {"298 K": 125, "500 K": 160, "700 K": 194}, "D3(BJ)_dispersion's_part_of_PBE0's_value_kJ_per_mol": -20.9}, "saddle_in_PBE0-D3(BJ)": {"imaginary_wavenumber_cm⁻¹": 1098, "breaking": [{"bond": "N–H", "length_Å": 1.244, "order": 0.48}, {"bond": "Ti–N", "length_Å": 2.273, "order": 0.42}], "forming": [{"bond": "N–H", "length_Å": 1.297, "order": 0.39}, {"bond": "Ti–N", "length_Å": 2.261, "order": 0.41}], "moving_hydrogen's_intrinsic_charge_e": 0.29, "centre's_intrinsic_charge_e": 1.32, "atoms_Å": "Ti 0.000 0.000 0.000; C -1.985 -0.937 0.953; C -1.138 -0.541 2.011; C -1.001 0.856 1.962; C -1.754 1.324 0.871; C -2.370 0.217 0.250; H -2.262 -1.952 0.712; H -0.651 -1.194 2.716; H -0.397 1.459 2.621; H -1.820 2.354 0.560; H -2.984 0.243 -0.636; C -1.084 2.017 -2.140; N -0.097 1.209 -1.487; C 1.025 1.005 -2.371; H -1.955 2.188 -1.512; H -0.673 2.999 -2.418; H -1.433 1.547 -3.072; H 1.793 0.383 -1.906; H 1.508 1.958 -2.631; H 0.719 0.528 -3.315; C 2.454 -2.006 -0.112; N 1.087 -1.963 0.360; C 0.878 -2.918 1.418; H 2.556 -1.433 -1.037; H 2.762 -3.039 -0.329; H 3.175 -1.592 0.602; H 1.313 -3.894 1.160; H -0.188 -3.077 1.593; H 1.330 -2.619 2.377; C 1.892 2.262 0.560; N 1.596 0.862 0.734; C 2.219 0.417 1.954; H 1.444 2.650 -0.351; H 2.979 2.429 0.517; H 1.518 2.868 1.403; H 1.891 1.019 2.819; H 3.313 0.521 1.906; H 1.986 -0.623 2.166; N -0.407 -1.610 -1.535; H 0.332 -2.131 -0.681; H -0.036 -1.481 -2.467; H -1.352 -1.952 -1.626"}}, "rates": {"method": "Transition-state theory for this one path, with no tunnelling or recrossing, for a free precursor molecule in 100 Pa of the co-reactant. It's capped where the step or its reverse would outrun the collisions of hard spheres 5 Å across. Where the two bind by over about 90 kJ/mol, most of the precursor can be held as their complex, and reacts more slowly than this. It's the forward rate alone, in the high-pressure limit, so a small molecule at a reactor's pressure can be far slower, and a surface far faster. The rates aren't checked against measurements, and an error of 10 kJ/mol changes one 8-fold at 300 °C. The methods share their entropies, whose error can be tenfold too, and isn't in the spread.", "200 °C": {"log10_of_the_rate_per_s": {"ωB97M-V": -7.1, "PBE0-D3(BJ)": -6.4, "r²SCAN-D4": -5.9, "ωB97M(2)": -7.0, "CCSD(T)": -6.9}, "spread_across_methods_in_powers_of_ten": 1.2, "in_ωB97M-V": {"set_by": "the saddle", "ΔH_kJ_per_mol": 71, "log10_of_the_prefactor_of_exp(−ΔH/RT)_per_s": 0.7}}, "300 °C": {"log10_of_the_rate_per_s": {"ωB97M-V": -5.6, "PBE0-D3(BJ)": -5.0, "r²SCAN-D4": -4.6, "ωB97M(2)": -5.5, "CCSD(T)": -5.4}, "spread_across_methods_in_powers_of_ten": 1.0, "in_ωB97M-V": {"set_by": "the saddle", "ΔH_kJ_per_mol": 72, "log10_of_the_prefactor_of_exp(−ΔH/RT)_per_s": 0.9}}, "400 °C": {"log10_of_the_rate_per_s": {"ωB97M-V": -4.5, "PBE0-D3(BJ)": -4.0, "r²SCAN-D4": -3.7, "ωB97M(2)": -4.4, "CCSD(T)": -4.4}, "spread_across_methods_in_powers_of_ten": 0.9, "in_ωB97M-V": {"set_by": "the saddle", "ΔH_kJ_per_mol": 73, "log10_of_the_prefactor_of_exp(−ΔH/RT)_per_s": 1.1}}}, "species": [{"species": "TiCp(NMe2)3", "name": "(cyclopentadienyl)tris(dimethylamido)titanium", "formula": "C11H23N3Ti", "spin": "singlet", "starts_relaxed": {"by the learned potential": 32, "by DFT, until clearly higher": 1}, "in_PBE0-D3(BJ)": {"bonds_to_the_centre": [{"ligand": "Cp", "count": 1, "binds": "by 5 of its 5 possible donor atoms", "distances_Å": {"Ti–C": [2.398, 2.406, 2.423, 2.423, 2.426]}, "sum_of_those_bonds'_orders": 0.98, "ligand's_intrinsic_charge_e": -0.41}, {"ligand": "NMe2", "count": 3, "distances_Å": {"Ti–N": 1.914}, "bond_order": 1.0, "relaxed_force_constant_N_per_m": 287, "ligand's_intrinsic_charge_e": -0.29}], "angles_degrees": {"Cp–Ti–N": [114, 116, 118], "N–Ti–N": [100, 101, 104]}, "centre's_charge_e": {"intrinsic": 1.3, "Bader": 2.04}, "dipole_moment_D": 0.3, "highest_filled_level_eV": -5.57, "orbital_gap_eV": 4.82, "zero_point_energy_kJ_per_mol": 867.5, "entropy_at_298_K_J_per_mol_K": 587, "strongest_harmonic_infrared_bands_[cm⁻¹,km/mol]": [[996, 369], [1279, 119], [2957, 392], [2966, 429], [2997, 217]], "atoms_Å": "Ti 0.000 0.000 0.000; C -2.098 -1.145 0.419; C -1.461 -0.974 1.669; C -1.380 0.403 1.929; C -1.965 1.088 0.841; C -2.418 0.129 -0.084; H -2.305 -2.081 -0.074; H -1.076 -1.761 2.299; H -0.929 0.864 2.794; H -2.033 2.160 0.737; H -2.892 0.331 -1.031; C -0.766 1.635 -2.371; N -0.024 0.522 -1.841; C 0.642 -0.191 -2.903; H -1.235 2.218 -1.578; H -0.108 2.316 -2.930; H -1.553 1.309 -3.068; H 1.196 -1.043 -2.513; H 1.346 0.462 -3.440; H -0.078 -0.566 -3.646; C 2.423 -1.590 -0.171; N 0.988 -1.649 0.016; C 0.595 -3.023 0.190; H 2.760 -0.564 -0.307; H 2.730 -2.172 -1.054; H 2.955 -2.019 0.691; H 0.855 -3.623 -0.694; H -0.474 -3.124 0.352; H 1.114 -3.481 1.046; C 1.817 2.413 0.051; N 1.304 1.229 0.683; C 1.785 1.104 2.034; H 1.484 2.471 -0.984; H 2.918 2.420 0.056; H 1.495 3.330 0.569; H 1.441 1.927 2.680; H 2.884 1.112 2.061; H 1.458 0.164 2.482"}}, {"species": "NH3", "name": "ammonia", "formula": "H3N", "smiles": "N", "spin": "singlet"}, {"species": "TiCp(NH2)(NMe2)2", "name": "amido(cyclopentadienyl)bis(dimethylamido)titanium", "formula": "C9H19N3Ti", "spin": "singlet", "starts_relaxed": {"by the learned potential": 32, "by DFT, until clearly higher": 1}, "in_PBE0-D3(BJ)": {"bonds_to_the_centre": [{"ligand": "Cp", "count": 1, "binds": "by 5 of its 5 possible donor atoms", "distances_Å": {"Ti–C": [2.353, 2.364, 2.376, 2.414, 2.415]}, "sum_of_those_bonds'_orders": 1.07, "ligand's_intrinsic_charge_e": -0.37}, {"ligand": "NH2", "count": 1, "distances_Å": {"Ti–N": 1.92}, "bond_order": 0.99, "relaxed_force_constant_N_per_m": 286, "ligand's_intrinsic_charge_e": -0.36}, {"ligand": "NMe2", "count": 2, "distances_Å": {"Ti–N": 1.911}, "bond_order": 0.99, "relaxed_force_constant_N_per_m": 291, "ligand's_intrinsic_charge_e": -0.28}], "angles_degrees": {"Cp–Ti–N": [111, 114, 121], "N–Ti–N": [99, 100, 110]}, "centre's_charge_e": {"intrinsic": 1.31, "Bader": 2.05}, "dipole_moment_D": 0.21, "highest_filled_level_eV": -5.72, "orbital_gap_eV": 5.11, "zero_point_energy_kJ_per_mol": 719.1, "entropy_at_298_K_J_per_mol_K": 531, "strongest_harmonic_infrared_bands_[cm⁻¹,km/mol]": [[819, 140], [991, 170], [2956, 292], [2971, 230], [2996, 194]], "atoms_Å": "Ti 0.000 0.000 0.000; C -2.311 -0.520 -0.465; C -1.727 -1.598 0.235; C -1.379 -1.145 1.525; C -1.731 0.215 1.613; C -2.308 0.599 0.383; H -2.660 -0.535 -1.485; H -1.555 -2.591 -0.150; H -0.899 -1.729 2.294; H -1.557 0.861 2.460; H -2.656 1.587 0.126; N 0.317 1.888 0.146; H 1.237 2.279 -0.005; H -0.333 2.636 0.325; C -0.211 -1.474 -2.736; N 0.399 -0.610 -1.766; C 1.592 -0.001 -2.315; H -1.086 -1.978 -2.331; H 0.493 -2.249 -3.071; H -0.523 -0.921 -3.635; H 2.303 -0.766 -2.658; H 2.105 0.607 -1.569; H 1.358 0.644 -3.173; C 2.269 -1.868 0.570; N 1.551 -0.668 0.905; C 1.862 -0.226 2.240; H 2.050 -2.173 -0.453; H 2.008 -2.705 1.237; H 3.355 -1.717 0.662; H 2.941 -0.044 2.352; H 1.584 -0.973 3.000; H 1.342 0.705 2.469"}}, {"species": "HNMe2", "name": "dimethylamine", "formula": "C2H7N", "smiles": "CNC", "spin": "singlet"}], "run_times": ["search over shapes, conformers and spins, with the learned potential OrbMol-v2, 4 runs (4 to 38 atoms): 11 to 460 s each on 4 vCPUs (AMD EPYC).", "PBE0-D3(BJ) relaxations and vibrations, in the DFT code, 2 runs (32 to 38 atoms): 327 to 361 s each on 16 vCPUs (AMD EPYC).", "single points in four functionals, with PBE0's charges and bond orders, in the DFT code, 3 runs (32 to 42 atoms): 213 to 529 s each on 16 vCPUs (AMD EPYC).", "PBE0-D3(BJ) relaxations and vibrations, in the DFT code, 2 runs (4 to 10 atoms): 7 to 17 s each on 4 vCPUs (AMD EPYC).", "single points in four functionals, with PBE0's charges and bond orders, in the DFT code, 2 runs (4 to 10 atoms): 15 to 28 s each on 4 vCPUs (AMD EPYC).", "CCSD(T) in a triple-zeta basis, and MP2 in a quadruple-zeta one, in the DFT code, 3 runs (32 to 42 atoms): 84 to 228 s each on one H200.", "CCSD(T) in a triple-zeta basis, and MP2 in a quadruple-zeta one, in the DFT code (4 atoms): 3 s on 4 vCPUs (AMD EPYC).", "CCSD(T) in a triple-zeta basis, and MP2 in a quadruple-zeta one, in the DFT code (10 atoms): 11 s on 8 vCPUs (AMD EPYC).", "search for the saddle point, with the learned potential OrbMol-v2 (42 atoms): 3,238 s on 4 vCPUs (AMD EPYC).", "PBE0-D3(BJ) saddle search and vibrations, in the DFT code (42 atoms): 546 s on 16 vCPUs (AMD EPYC)."]}